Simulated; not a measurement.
{"formula": "BaSr3F8", "space_group": "Pm-3m", "property": "point defect", "of": {"defect": "K on Ba's site"}, "method": {"name": "r²SCAN supercell at one k-point, searched from several starting structures in PBEsol, corrected for its size, and set against HSE06's band edges", "program": "VASP 6.6.1, with our DFT code for the band edges and the permittivity, and pydefect 0.10.1 for the correction", "known_error": "Twenty-four acceptors' levels were 0.26 eV from measured ones on average, and mostly too deep, and localised holes were up to 0.8 eV too deep; formation energies were 0.5 eV off for Schottky and Frenkel pairs, nearly all in halides, and a like calculation of neutral oxygen vacancies was 0.8 eV off."}, "notes": ["Charges from +1 to −1 were calculated, in a supercell of 48 atoms whose images lie 10.2 Å apart. There, at one mean-value k-point, away from Γ, VASP relaxed eight defect structures with PBEsol, and then, with r²SCAN, the best at each charge that the defect held. A relaxation stops, often at its first step in the second functional, once it is predicted to gain under 4 meV more in the first or 8 meV in the second, and that gain is counted. One that runs out of steps may have up to 50 meV left. The size correction (after Kumagai and Oba) uses a static permittivity of 7.0.", "The remaining notes are on the crystal's structure and ground state.", "The gap of a halide in r²SCAN is typically 25 to 35% too narrow, by our tests."], "caution": "Some of these results are doubtful; see the notes after them.", "structure": {"cell": {"a": 5.894}, "sites": [["Ba", "1a", 0, 0, 0], ["Sr", "3c", 0, 0.5, 0.5], ["F", "8g", 0.2574, 0.2574, 0.2574]], "relaxed_in": "r²SCAN", "starting_structure": "a calculated one from the Alexandria database"}, "values": {"host_band_gap_eV": 8.62, "stable_charges": [0, -1], "further_charges_may_be_stable": true, "transition_levels": [{"charges": "0/-1", "above_valence_band_eV": 2.41, "below_conduction_band_eV": 6.21, "kind": "hole localised at the defect"}], "formation_energy_with_fermi_level_at_valence_band_top_eV": {"0": 0.31, "-1": 2.73}, "formation_energy_with_fermi_level_in_mid_gap_eV": -1.59, "growth_for_these_energies": {"favours_the_defect": "most", "chemical_potentials_from_elements_at_0_K_eV": {"K": -4.77, "Ba": -10.37}, "in_equilibrium_with": ["the phases into which the crystal would decompose, in its place", "F₂ gas at 1000 K and 1 bar", "solid BaF₂ from the Materials Project", "solid KF from the Materials Project"]}, "unpaired_electrons": {"0": 1, "-1": 0}, "capture_of_a_carrier": {"charge_before": 0, "captures": "electron", "zero_phonon_line_eV": 6.21, "relaxation_energy_eV": 3.06, "mean_phonon_energy_meV": 44, "huang_rhys_factor": 69.2, "classical_barrier_to_nonradiative_capture_eV": 0.82, "emission_peak_if_radiative_eV": 3.16, "emission_width_at_300_K_eV": 1.04}}, "ground_state": {"method": "r²SCAN", "program": "our DFT code", "energy_above_hull_meV_per_atom": 14, "magnetic_order": "none"}, "notes_on_the_results": {"notes": ["Aligned by the mean electrostatic potential, HSE06's valence-band top lies 1.02 eV below r²SCAN's, and its conduction-band bottom 0.39 eV above r²SCAN's, whose gap is 7.22 eV with the supercell's settings. Unless it is said below, a deep level stays put while those edges move, so its depth changes by that edge's shift.", "At the level (0/−1) the hole is localised on a pair of F that were 3.09 Å apart. Its energy is taken from the orbital that it empties, in the distorted cell with that orbital filled, since r²SCAN would spread it out, and moves with the valence-band top from r²SCAN to HSE06. It isn't known whether the defect can turn positive, since no starting structure put a second hole into the first one's distortion.", "At a charge of −1, it has 8 F at 2.68 Å, where Ba had 8 F at 2.63 Å. At a charge of 0 the defect has the localised hole. It is shared by two F, which close from 3.09 to 2.04 Å and hold 49% of its orbital each.", "These energies put the crystal 14 meV per atom above its competing phases of other formulas, which is within the functional's error, so it is taken as level with them, which narrows the chemical potentials' range or fixes them.", "At a charge of 0 the defect can capture an electron from the conduction-band bottom, which frees 6.21 eV. The atoms then move, by 5.2 amu^½ Å in mass-weighted distance, and give 3.06 eV to phonons, so the emission peaks at 3.16 eV. Of that relaxation, 0.69 eV is the correction for the cell's size, mostly for the ions' polarisation beyond it. The motion and its forces are only those within the cell. By the forces that set off that motion, the phonons' mean energy is 44 meV, and so the Huang–Rhys factor is 69. That makes the band 0.86 eV wide at half its height in the cold, and 1.04 eV at 300 K. The two states' parabolas cross 0.82 eV up, which is the classical barrier to capture without light. Any error in HSE06's gap passes into these energies. Stiff modes rule the phonons' mean energy, so the Huang–Rhys factor is a lower bound. In our tests in GaN, this method's emission peaks were 0.15 to 0.9 eV too low.", "By this method a hole also traps itself in the perfect crystal, by 1.59 eV, so no more than the rest of its depth binds it to the defect.", "F₂ is taken as no richer than at 1000 K and 1 bar, and all else is at 0 K. With the Fermi level less than 5.90 eV below the conduction-band bottom its energy is below zero, so it would form until it had pushed the Fermi level back.", "Only the nearest neighbours are listed, so longer bonds may be left out. HSE06 often makes so wide a gap too narrow, by a few tenths of an eV or, in the widest, by over 2 eV, so levels may lie further from one edge or both than is given, and one just inside the true gap may be missed. The edges' error also passes into the formation energies of charged states, and of those with a shallow or localised carrier."]}, "run_times": {"this_property": ["Our DFT code, r²SCAN single point (12 atoms, 54 k-points): 6 s on 4 vCPUs (AMD EPYC).", "Our DFT code, HSE06 single point (12 atoms, 32 k-points): 12 s on 16 vCPUs (AMD EPYC).", "Our DFT code, r²SCAN single point with band energies (12 atoms, 5×5×5 k-mesh, bands at 4 k-points): 7 s on 4 vCPUs (AMD EPYC).", "Our DFT code, r²SCAN DFPT Γ-point phonons, permittivity and Born charges with their ground state (12 atoms, 54 k-points, further k-points of its own for the field's response): 15 s on 16 vCPUs (AMD EPYC).", "pydefect, finite-size charge corrections, 13 runs: 2 to 3 s each on 4 vCPUs (AMD EPYC), summing to 33 s.", "Its runs, timed or not, include those on the perfect crystal, and any on an element, but not those behind its hull of competing phases."]}}